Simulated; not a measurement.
{"formula": "NbFe2", "space_group": "P6_3/mmc", "property": "optical response and colour of a metal", "method": {"name": "r²SCAN", "program": "dft", "known_error": "In our tests on 21 metals, its reflectance near 633 nm missed the measured one by 4 percentage points in the median, but by 19 to 28 in copper, TiN and AuAl₂, and in an earlier test by 38 in VN."}, "notes": ["The spectrum is that of independent particles, without local fields or spin–orbit coupling. The free electrons' damping isn't calculated, but taken as 0.1 eV. The transitions between bands are smeared by 0.1 eV, and their lifetimes, which would smooth peaks and dips, are left out.", "A reflectance is a flat surface's at normal incidence, and the colour is that of its mirror reflection in daylight. They and ε are means over polarisations. The film is free-standing and has that mean ε, and the sunlight is AM1.5G. The sphere is far smaller than the wavelength, and a value for a range is a mean over photon energy. The dip is the lowest clear local minimum from 390 to 750 nm, and its place is only rough.", "These are the figures of the magnetic order that is given, and can change much with that order. The plasma energy and colour can be far off if the moments are false.", "The lowest plasmon is taken as the first energy at which ε₁ rises through zero with an ε₂ under 2, or under 5 if that zero is sharp. The strongest peak of energy loss can lie far higher. Over 8 eV ε₁ often grazes zero, so the plasmon can be many eV wide, and another zero could have counted. Its energy hasn't been tested against measurement.", "The remaining notes are on the crystal's structure and ground state.", "r²SCAN puts the magnetic metals Cr, Fe and Co too low in energy beside many of their compounds, so one that has been made can seem unstable, most of all where that element is among its competing phases.", "r²SCAN can give a metal moments that are too large, or that the real one lacks, and can choose the wrong order."], "structure": {"cell": {"a": 4.889, "c": 7.955}, "sites": [["Nb", "4f", "1/3", "2/3", 0.0568], ["Fe", "2a", 0, 0, 0], ["Fe", "6h", 0.8311, 0.6622, 0.25]], "relaxed_in": "r²SCAN", "starting_structure": "a calculated one from the Materials Project"}, "values": {"unscreened_plasma_energy_of_free_electrons_eV": 2.79, "polarisation_of_plasmon_and_onset": "none, as they are those of the mean ε", "interband_onset_eV": null, "reflectance_percent": {"450 nm": 57, "550 nm": 61, "633 nm": 61, "650 nm": 61}, "permittivity_at_633_nm": {"ε1": 1.9, "ε2": 34}, "dip_in_reflectance": {"wavelength_nm": 390, "reflectance_percent": 51}, "interband_ε2": {"0.5 eV": 85, "0.75 eV": 59, "1 eV": 39, "1.25 eV": 39, "1.5 eV": 34, "2 eV": 34, "3 eV": 16, "5 eV": 10}, "colour_CIELAB": {"L*": 82, "a*": -1, "b*": 3, "C*": 3}, "sunlight_absorbed_by_an_opaque_piece_percent": 38, "daylight_through_a_10_nm_film_percent": 14, "absorption_of_a_small_sphere_in_water_um2_per_um3": {"400 to 700 nm": 11, "700 to 1350 nm": 3.8}, "mean_interband_ε2_from_800_to_2500_nm": 47}, "ground_state": {"method": "r²SCAN", "program": "dft", "energy_above_hull_meV_per_atom": 3, "magnetic_order": "ferromagnetic"}, "notes_on_the_results": {"notes": ["The mean ε₁ first rises through zero at 0.98 eV, but with an ε₂ of 40 that is too damped to count as a plasmon. The lowest zero that is sharp, or has little loss, is the plasmon at 20.66 eV.", "The mean ε₂ of the transitions between bands is already over 1 at 0.3 eV, the lowest energy that is looked at, so no onset is given. A clear window, in which it stays under 1 just above the plasmon, is looked for only where the plasmon lies under 5 eV.", "The absorption of a small sphere of it in water has no strong, clear peak between 0.5 and 5 eV, but rises to 44 μm² per μm³ by 5 eV. The sphere's plasmon needs ε₁ near −3.5 and a small ε₂.", "From 3.05 eV to 3.56 eV, ε₁ is negative for one polarisation and positive for another, and that is the widest of several such stretches. But to count as hyperbolic it has to be larger in size than ε₂ in both, and no such range is 0.05 eV wide. Within that stretch it comes nearest at 3.16 eV, where ε is −0.92 + 16i across c and 0.93 + 18i along c."]}, "run_times": {"this_property": ["r²SCAN single point with independent-particle optics (12 atoms, 700 k-points, 112 empty bands, spin-polarised): 28 min on 16 vCPUs (AMD EPYC)."]}}